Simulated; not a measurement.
{"material": "amorphous Si₅₀La₃₉P₁₁ oxide", "nominal_atomic_percent": {"La": 13.64, "O": 65.03, "P": 3.85, "Si": 17.48}, "how_its_cells_were_made": "The learned potential PET-MAD-S 1.6 cooled 6 melts of about 103 atoms (starting temperature 3700 to 4100 K) at 81 to 91 K/ps, with its pressure corrected to DFT's, to 45% of their starting temperature, and then to 300 K in a few ps. VASP, in r²SCAN+rVV10 without spin, then relaxed each glass's atoms and volume at 0 K. Springs kept the hot anions from pairing. So fast a quench leaves more disorder than a real glass has, and the composition may really crystallise or unmix.", "cell": "Number 2 of 6. One cell's values scatter about the glass's.", "atoms_in_the_cell": {"La": 14, "O": 67, "P": 4, "Si": 18}, "structure": {"method": "A learned potential's quench, last relaxed in r²SCAN+rVV10 by our DFT code.", "cubic_cell_side_angstrom": 11.29, "positions_angstrom": {"La": [[1.02, 1.44, 11.19], [5.54, 3.43, 7.33], [3.56, 10.47, 6.44], [3.41, 6.34, 2.28], [9.45, 1.81, 3.66], [4.41, 10.6, 2.13], [11.08, 10.33, 6.14], [8.14, 6.49, 9.28], [9.02, 10.12, 0.49], [10.76, 6.79, 4.37], [5.72, 7.38, 5.57], [8.32, 5.37, 1.75], [2.53, 4.66, 5.7], [8.89, 1.66, 8.7]], "O": [[7.61, 3.55, 9.44], [10.36, 0.93, 1.26], [1.46, 10.91, 1.93], [8.9, 3.06, 1.53], [4.59, 5.62, 4.26], [2.77, 8.63, 1.54], [8.29, 11.03, 5.31], [8.84, 3.37, 5.27], [6.37, 9.35, 1.57], [10.7, 3.63, 7.77], [4.43, 8.45, 7.39], [1.26, 10.41, 8.09], [0.47, 8.46, 9.43], [11.26, 8.7, 1.08], [0.34, 5.57, 6.2], [8.27, 0.98, 11.03], [7.61, 10.68, 7.86], [2.81, 11.26, 4.15], [5.72, 1.77, 9.85], [1.71, 8.94, 5.9], [10.27, 2.49, 10.47], [10.79, 6.25, 2.09], [1.23, 2.72, 5.91], [1.78, 1.97, 2.71], [5.36, 6.8, 9.28], [8.77, 10.71, 2.81], [3.2, 3.63, 7.92], [7.16, 8.91, 3.93], [11.1, 3.46, 3.28], [8.38, 7.95, 1.93], [10.68, 10.74, 9.83], [4.67, 3.26, 5.22], [4.12, 1.92, 0.76], [5.79, 10.55, 5.86], [7.04, 1.58, 6.87], [8.18, 8.99, 9.62], [1.08, 8.86, 3.45], [1.22, 1.9, 8.4], [2.1, 4.43, 3.18], [0.43, 5.86, 8.81], [9.71, 8.93, 4.67], [1.99, 6.74, 4.39], [1.05, 3.57, 1.03], [6.82, 5.88, 11.21], [9.63, 9.25, 7.58], [4.6, 10.88, 11.1], [4.1, 6.02, 0.25], [10.46, 1.21, 6.94], [3.84, 8.61, 4.27], [9.39, 5.88, 7.57], [5.22, 4.29, 9.9], [2.74, 7.1, 9.05], [6.41, 3.17, 0.71], [3.13, 1.6, 9.84], [9.67, 6.78, 11.11], [5.83, 1.21, 2.57], [1.09, 6.66, 11.19], [1.7, 10.39, 10.59], [4.69, 3.71, 2.54], [6.13, 7.04, 2.67], [3.83, 1.22, 7.41], [7.38, 8.16, 7.41], [6.88, 5.15, 6.15], [4.26, 5.95, 7.05], [0.1, 0.43, 4.16], [8.65, 5.84, 4.18], [6.86, 4.13, 3.76]], "P": [[8.21, 9.24, 8.1], [1.13, 3.44, 2.54], [6.98, 8.27, 2.44], [0.73, 10.03, 9.48]], "Si": [[6.35, 3.2, 10.38], [2.26, 8.32, 4.52], [5.33, 2.45, 1.73], [4.12, 7.09, 8.2], [0.27, 2.39, 7.12], [5.32, 5.8, 10.59], [1.5, 0.5, 3.39], [10.99, 7.04, 0.7], [1.34, 9.26, 1.86], [2.84, 2.12, 8.29], [7.91, 4.62, 5.0], [8.52, 9.87, 4.14], [5.23, 4.15, 4.01], [10.84, 5.25, 7.57], [7.05, 0.06, 6.39], [4.45, 1.08, 10.65], [9.38, 1.97, 0.45], [1.24, 7.0, 9.6]]}}, "density": {"method": "The volume that VASP's r²SCAN+rVV10 gave after the learned potential's quench.", "known_error": "It was 4% from the measured density (root mean square) in 45 oxide glasses and dense films.", "g_per_cm3": 4.21}, "thermal_conductivity": {"method": "Calculated by the harmonic theory of Allen and Feldman, in r²SCAN+rVV10 without spin, by our plane-wave PAW DFT code. That relaxed the cell's atoms again at its volume, to 0.003 eV/Å, and found its force constants by perturbation theory, at 500 eV and Γ. They were interpolated to 4×4×4 wavevectors, with the long-ranged forces of the Born charges. A mode's diffusivity sums its couplings to the others by the heat flux, and we gave that sum's delta function a Gaussian's standard deviation of 1.2 meV, which is four spacings of the lower half of the modes. The modes have Bose–Einstein statistics, and the structure is frozen at every temperature. Anharmonicity, the long free paths of sound waves, any electrons' heat and a film's interfaces are left out.", "known_error": "It usually reads low, and it failed its check on films. For about 55 bulk oxide glasses at room temperature, it gave a median 0.8 of the measured value, and 0.65 to 1.1 for eight in ten. About a quarter of those were measured as diffusivities, which we multiplied by our own heat capacities. For 19 oxide and nitride films the median was 0.8 too, but that range was 0.5 to 1.6, and it predicted the changes between one laboratory's films no better than assuming none. In–Zn and In–Ga–Zn oxides read 0.45 to 0.75, and no oxide of Hf or Zr could be checked. Other temperatures are nearly unchecked, and the cold values can be much lower still, as Si₃N₄'s was at 100 K.", "at_300_k_w_per_m_k": 0.544, "along_x_y_and_z_at_300_k_w_per_m_k": [0.508, 0.537, 0.587], "by_temperature_w_per_m_k": {"100 K": 0.32, "150 K": 0.409, "200 K": 0.469, "250 K": 0.512, "300 K": 0.544, "400 K": 0.59, "500 K": 0.619, "600 K": 0.638}}, "dielectric_response": {"method": "Perturbation theory in r²SCAN+rVV10 by our DFT code, on a shifted 2×2×2 mesh, with the ions' part from the harmonic modes at Γ. One soft mode can dominate that part in a cell.", "known_error": "These weren't themselves checked against measurements. In 356 oxide cells both constants were a median 2% above those of a method in VASP, whose static constant erred by about 25% against measured oxides. That one was 1.6 to 1.8 times too high for five of nine films with much La or Zr, and only 0.4 to 0.6 of the four highest measured constants, those of Nb₂O₅, SrTa₂O₆, LaLuO₃ and a bismuth borate.", "electronic_dielectric_constant": 3.04, "static_dielectric_constant": 11.7, "mean_born_charges_e": {"La": 4.04, "O": -1.92, "P": 3.55, "Si": 3.22}}, "run_times": ["r²SCAN+rVV10 relaxation, perturbation theory with a field and Allen–Feldman sums in our DFT code (103 atoms): 543 s on 16 vCPUs (AMD EPYC)."]}